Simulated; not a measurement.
{"formula": "Pt2AlO6", "space_group": "Pnnm", "property": "plasma frequency and Fermi velocity", "method": {"name": "r²SCAN", "program": "The DFT code and BoltzTraP2 26.3.1", "known_error": "In our tests on 28 metals, its plasma frequencies missed the measured ones by 13% in the median and were mostly too high, most of all in the magnets Fe and FeSn, at 1.7 and 2.6 times the measured."}, "notes": ["BoltzTraP2 interpolated the bands from 504 irreducible k-points. The sums over the Fermi surface are at 300 K, without spin–orbit coupling. The plasma frequency is Drude's, unscreened. All electrons are taken to have one mean free path λ, which isn't calculated. Correlations that make electrons heavier are left out.", "These are the figures of the magnetic order that is given, and can change much with that order.", "The remaining notes are on the crystal's structure and ground state.", "Without a U, r²SCAN can turn an insulating oxide or halide with moments into a metal.", "r²SCAN can give a metal moments that are too large, or that the real one lacks, and can choose the wrong order."], "structure": {"cell": {"a": 4.303, "b": 5.029, "c": 8.646}, "sites": [["Pt", "4e", 0, 0, 0.178], ["Al", "2c", 0, 0.5, 0], ["O", "4g", 0.217, 0.176, 0], ["O", "8h", 0.2412, 0.6632, 0.1566]], "relaxed_in": "r²SCAN", "starting_structure": "a calculated one from the Alexandria database"}, "values": {"plasma_frequency_eV": 1.47, "rms_fermi_velocity_1e5_m_per_s": 1.42, "resistivity_times_mean_free_path_1e-16_ohm_m2": 34.1, "lowest_plasma_frequency_eV": 1.39, "highest_plasma_frequency_eV": 1.61, "resistivity_times_mean_free_path_along_best_axis_1e-16_ohm_m2": 28.0, "resistivity_times_mean_free_path_along_worst_axis_1e-16_ohm_m2": 38.7, "spin_polarisation_of_current_percent": -100}, "ground_state": {"method": "r²SCAN", "program": "dft", "energy_above_hull_meV_per_atom": 60, "magnetic_order": "ferromagnetic", "kind_of_order_is_decided_in_this_method": false}, "notes_on_the_results": {"notes": ["The plasma frequency is 1.61 eV along b, 1.40 along c and 1.39 along a, with a root mean square of 1.47.", "The resistivity times λ is 28.0 × 10⁻¹⁶ Ω m² along b, 38.0 along a and 38.7 along c, with a harmonic mean of 34.1.", "The mean plasma frequency is 0.04 eV for the majority spin and 1.47 eV for the minority spin, which add in squares. In these sums the two spins have 0.00 and 0.42 states per eV and atom. With one relaxation time, the current's spin polarisation is 100%, in favour of the minority spin."]}, "run_times": {"this_property": ["r²SCAN single point with band energies, 5 runs (18 atoms, 448 k-points, spin-polarised): from 20 s (bands at 80 k-points) to 76 s (bands at 320 k-points) on 16 vCPUs, summing to 3.8 min.", "BoltzTraP2, band interpolation and Boltzmann transport, 3 runs (18 atoms, 10 bands): from 5 s (80 irreducible k-points) to 6 s (504 irreducible k-points) on 4 vCPUs (AMD EPYC), summing to 17 s.", "Together these used 62 vCPU-minutes."]}}